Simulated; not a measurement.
{"formula": "Hg3AsSe4I", "space_group": "P6_3mc", "property": "Bader charges", "method": {"name": "r²SCAN+rVV10, with Bader's analysis of the density", "program": "our DFT code", "known_error": "In our tests on over 100 crystals, our DFT code's and VASP's mean charges of an element differed by 0.01 e in the median, and by about 0.3 e at most, in perchlorates, where our DFT code's match a calculation with all the electrons."}, "notes": ["A Bader charge is not an oxidation state: in a salt it's usually smaller, and in an alloy it also counts how the atoms share the space.", "Our own script averages the atoms' charges, and gives any maximum of the density on a bond between two like atoms of a non-metal or metalloid to those atoms.", "The values leave out spin–orbit coupling.", "The remaining notes are on the crystal's structure and ground state.", "The gap in r²SCAN+rVV10 is typically 20 to 30% too narrow, by our tests.", "With spin–orbit coupling a gap in r²SCAN+rVV10 is usually too narrow, so it needn't be nearer the real one than the gap without."], "caution": "The crystal's structure or ground state is in some doubt; see the notes after the results.", "values": {"mean_charges_e": {"Hg": 0.42, "As": 0.54, "Se": -0.34, "I": -0.43}, "mean_basin_volumes_Å3": {"Hg": 25.1, "As": 26.2, "Se": 29.1, "I": 41.8}}, "structure": {"cell": {"a": 7.75, "c": 9.986}, "sites": [["Hg", "6c", 0.4965, 0.5035, 0], ["As", "2a", 0, 0, 0.011], ["Se", "2b", "1/3", "2/3", 0.1381], ["Se", "6c", 0.1509, 0.8491, 0.3788], ["I", "2b", "1/3", "2/3", 0.7211]], "relaxed_in": "r²SCAN+rVV10", "starting_structure": "a measured one from the Crystallography Open Database"}, "ground_state": {"method": "r²SCAN+rVV10", "program": "our DFT code", "energy_above_hull_meV_per_atom": 0, "magnetic_order": "none"}, "notes_on_the_results": {"notes": ["The remaining notes are on the crystal's structure and ground state.", "The ground state's band edges weren't searched for again with spin–orbit coupling, so its gap with that may be too wide."]}, "run_times": {"this_property": ["Our DFT code, r²SCAN+rVV10 single point with Bader charges (18 atoms, 100 k-points): 77 s on 4 vCPUs (AMD EPYC)."]}}